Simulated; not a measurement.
{"material": "Ir(111) on YF₃(010) (β-YF₃ structure)", "family": "metal films on oxides and halides", "design": {"metal": "Ir(111)", "substrate": "YF3(010)"}, "interface": "Ir(111) on YF₃(010) (β-YF₃ structure)", "metal_structure": "fcc", "model": "A clean film on a clean face, at 0 K. It is strained to a common cell with at least six of its atoms to a layer, and never to a smaller one or a multiple of that, even where the two lattices match, so it usually meets the face at many different sites. The work of adhesion is the work to part them, or twice the metal's surface energy if that is less. The contact angle follows from it by the Young–Dupré equation.", "method": "r²SCAN+rVV10 with PAW at 450 eV, in the DFT code. The learned potential PET-MAD searched for the face's reconstruction and the film's placing, and DFT relaxed the lowest that it found, with the ceramic's lower half held and the film's outer layers rigid. There is no dipole correction. Each material's crystal and surface energy, and an insulator's band edges, were calculated once beforehand, and aren't among this design's timed runs.", "check_against_measurements": {"summary": "The work of adhesion was compared with published wetting, mostly read at second hand (Harding 1970, Ogino 1973, Li 1992, Gladkikh 2015, and others). Nearly all is of liquid drops, whose works were divided by 0.78, the median ratio of the liquids' measured tensions to the calculated surface energies. On 46 pairs, changes were 0.73 J/m² off, against 0.84 for predicting none, but changes of substrate alone were no better than predicting none, and Fe, Co and Ni on silica came out about 1 J/m² too low. So the least change is supported only for a change of metal. A single contact angle, fitted to all pairs, does better, at 0.60. Pairs that reacted in the laboratory were left out, though some are allowed here, such as Ti on MgO. The angle was not scored, and the height and the barrier are unchecked. Three pairs that were found later, on Y₂O₃ and BaTiO₃, were missed by 0.4 to 0.6 J/m², and leave those figures nearly as they are. Only 16 of the listed crystals were compared, so the rest are unchecked, as are films of Sb, Bi and compounds.", "properties": {"work of adhesion": {"bar": "missed, with an error in a change of 0.73 J/m² where at most 0.45 was allowed, and 73% of signs right where 80% were needed", "least_change_taken_as_resolved": "0.8 J/m²"}}, "failed": {"a work of adhesion's change between two substrates": "an error in a change of 0.68 J/m², against a bar of 0.45 and 0.60 for predicting no change"}}, "work_of_adhesion_J_per_m2": 0.41, "work_to_part_J_per_m2": 0.41, "work_to_part_before_sides_relax_J_per_m2": 0.42, "work_to_part_by_PET_MAD_J_per_m2": 0.16, "given_back_as_sides_relax_J_per_m2": {"film": 0.0, "ceramic": 0.01}, "contact_angle_degrees": 149, "metal_surface_energy_J_per_m2": 2.91, "ceramic_surface_energy_mean_of_both_faces_J_per_m2": 0.81, "first_layer_above_highest_ceramic_atom_angstrom": 2.78, "first_layer_to_nearest_ceramic_atom": {"Ir–F": {"least_angstrom": 2.78, "mean_angstrom": 3.19, "film_atoms": 18, "film_atoms_near_the_least": 7, "near_means_within_angstrom": 0.35}, "Ir–Y": {"least_angstrom": 4.06, "mean_angstrom": 4.31, "film_atoms": 18, "film_atoms_near_the_least": 13, "near_means_within_angstrom": 0.35}}, "in_the_top_angstrom_of_a_cell_of_the_bare_face": "2 F", "area_angstrom2": 110.7, "film_principal_strains": [0.023, -0.056], "angle_as_laid_between_film_shortest_in_plane_bond_and_face_shortest_repeat_degrees": 7.6, "k_mesh": [3, 2, 1], "electron_barrier_with_HSE06_edges_eV": 4.83, "ceramic_HSE06_gap_on_its_mesh_eV": 10.32, "barrier_range_over_the_middle_atoms_eV": 0.05, "barrier_definition": "The bulk's HSE06 conduction edge, lined up on the electrostatic potential at the slab's middle atoms, less the slab's r²SCAN+rVV10 Fermi level. The range is the span of those atoms' line-ups. That span is between single sites of a thin, relaxed slab, and isn't the mean's error. In 173 test designs the innermost atoms alone moved the mean by at most about 0.25 eV.", "bulk_HSE06_and_r2SCAN_edges_seconds_on_16_CPUs": 31, "crystals": ["YF₃ is indexed in Pnma, with a = 6.364 Å, b = 6.838 Å, c = 4.347 Å, as DFT relaxed it. It started from the Crystallography Open Database's entry 4124705, which PET-MAD relaxed first."], "structure_relaxed_by_PET_MAD": {"cell_angstrom": [[4.347, 6.364, 0.0], [-13.041, 6.364, 0.0], [0.0, 0.0, 33.23]], "elements": ["F", "F", "F", "F", "F", "F", "F", "F", "Y", "Y", "Y", "Y", "Y", "Y", "Y", "Y", "F", "F", "F", "F", "F", "F", "F", "F", "F", "F", "F", "F", "F", "F", "F", "F", "F", "F", "F", "F", "F", "F", "F", "F", "Y", "Y", "Y", "Y", "Y", "Y", "Y", "Y", "F", "F", "F", "F", "F", "F", "F", "F", "F", "F", "F", "F", "F", "F", "F", "F", "F", "F", "F", "F", "F", "F", "F", "F", "Y", "Y", "Y", "Y", "Y", "Y", "Y", "Y", "F", "F", "F", "F", "F", "F", "F", "F", "F", "F", "F", "F", "F", "F", "F", "F", "F", "F", "F", "F", "F", "F", "F", "F", "Y", "Y", "Y", "Y", "Y", "Y", "Y", "Y", "F", "F", "F", "F", "F", "F", "F", "F", "F", "F", "F", "F", "F", "F", "F", "F", "Ir", "Ir", "Ir", "Ir", "Ir", "Ir", "Ir", "Ir", "Ir", "Ir", "Ir", "Ir", "Ir", "Ir", "Ir", "Ir", "Ir", "Ir", "Ir", "Ir", "Ir", "Ir", "Ir", "Ir", "Ir", "Ir", "Ir", "Ir", "Ir", "Ir", "Ir", "Ir", "Ir", "Ir", "Ir", "Ir", "Ir", "Ir", "Ir", "Ir", "Ir", "Ir", "Ir", "Ir", "Ir", "Ir", "Ir", "Ir", "Ir", "Ir", "Ir", "Ir", "Ir", "Ir", "Ir", "Ir", "Ir", "Ir", "Ir", "Ir", "Ir", "Ir", "Ir", "Ir", "Ir", "Ir", "Ir", "Ir", "Ir", "Ir", "Ir", "Ir"], "positions_angstrom": [[-4.954, 7.376, 5.5], [-0.607, 7.376, 5.5], [-9.301, 7.376, 5.5], [-0.607, 1.011, 5.5], [-5.917, 10.558, 5.5], [-5.917, 4.194, 5.5], [2.777, 4.194, 5.5], [-1.57, 4.194, 5.5], [-9.043, 5.563, 6.757], [-4.697, 5.563, 6.757], [-9.043, 11.927, 6.757], [-0.35, 5.563, 6.757], [-6.174, 8.745, 6.757], [-1.827, 8.745, 6.757], [-10.521, 8.745, 6.757], [-1.827, 2.38, 6.757], [-8.242, 9.683, 6.714], [-3.895, 9.683, 6.714], [0.452, 3.318, 6.714], [-3.895, 3.318, 6.714], [-6.976, 6.5, 6.714], [-2.629, 6.5, 6.714], [-11.323, 6.5, 6.714], [1.718, 6.5, 6.714], [-5.964, 10.6, 8.074], [-5.964, 4.236, 8.074], [2.73, 4.236, 8.074], [-1.617, 4.236, 8.074], [-4.906, 7.418, 8.074], [-0.559, 7.418, 8.074], [-9.253, 7.418, 8.074], [-0.559, 1.054, 8.074], [-7.05, 8.503, 8.891], [-2.703, 8.503, 8.891], [-11.397, 8.503, 8.891], [-2.703, 2.139, 8.891], [-8.167, 11.685, 8.892], [-8.167, 5.321, 8.892], [0.527, 5.321, 8.892], [-3.82, 5.321, 8.892], [-8.412, 7.196, 10.19], [-4.065, 7.196, 10.19], [0.281, 0.831, 10.19], [0.281, 7.196, 10.19], [-6.803, 10.378, 10.19], [-6.803, 4.013, 10.19], [1.89, 4.013, 10.19], [-2.456, 4.013, 10.19], [-4.725, 9.407, 10.198], [-4.725, 3.042, 10.198], [-9.072, 9.407, 10.198], [-0.378, 3.042, 10.198], [-10.491, 6.225, 10.198], [-6.144, 6.225, 10.198], [2.55, 6.225, 10.198], [-1.797, 6.225, 10.198], [-8.18, 11.672, 11.468], [-8.18, 5.308, 11.468], [0.514, 5.308, 11.468], [-3.833, 5.308, 11.468], [-7.034, 8.49, 11.468], [-2.687, 8.49, 11.468], [-11.381, 8.49, 11.468], [-2.687, 2.126, 11.468], [-4.852, 7.412, 12.376], [-0.506, 7.414, 12.37], [-9.199, 7.409, 12.373], [-0.503, 1.048, 12.371], [-6.015, 10.592, 12.374], [-6.017, 4.232, 12.375], [2.676, 4.224, 12.373], [-1.664, 4.228, 12.367], [-8.959, 5.51, 13.627], [-4.613, 5.515, 13.63], [-8.967, 11.872, 13.623], [-0.27, 5.516, 13.623], [-6.256, 8.695, 13.628], [-1.906, 8.699, 13.629], [-10.606, 8.688, 13.627], [-1.907, 2.331, 13.624], [-8.322, 9.664, 13.642], [-3.972, 9.668, 13.642], [0.37, 3.301, 13.654], [-3.973, 3.309, 13.638], [-6.893, 6.485, 13.647], [-2.548, 6.49, 13.646], [-11.242, 6.48, 13.641], [1.802, 6.483, 13.636], [-5.982, 10.569, 14.96], [-5.987, 4.212, 14.96], [2.699, 4.196, 14.957], [-1.653, 4.219, 14.943], [-4.883, 7.394, 14.964], [-0.53, 7.4, 14.952], [-9.226, 7.384, 14.952], [-0.536, 1.018, 14.952], [-7.084, 8.486, 15.79], [-2.73, 8.495, 15.792], [-11.416, 8.46, 15.794], [-2.728, 2.124, 15.777], [-8.142, 11.653, 15.777], [-8.138, 5.305, 15.803], [0.548, 5.31, 15.777], [-3.798, 5.307, 15.797], [-8.385, 7.17, 17.089], [-4.019, 7.172, 17.095], [0.301, 0.789, 17.081], [0.327, 7.173, 17.087], [-6.846, 10.346, 17.091], [-6.839, 3.992, 17.1], [1.824, 3.972, 17.082], [-2.481, 3.995, 17.082], [-4.785, 9.409, 17.177], [-4.777, 3.041, 17.177], [-9.158, 9.379, 17.189], [-0.432, 3.044, 17.119], [-10.438, 6.218, 17.176], [-6.068, 6.205, 17.195], [2.593, 6.204, 17.158], [-1.734, 6.242, 17.152], [-8.135, 11.682, 18.329], [-8.132, 5.354, 18.384], [0.545, 5.317, 18.335], [-3.719, 5.336, 18.372], [-7.092, 8.495, 18.352], [-2.752, 8.534, 18.355], [-11.519, 8.516, 18.381], [-2.708, 2.153, 18.33], [-8.093, 10.298, 21.136], [-6.643, 12.416, 21.121], [-9.301, 12.765, 21.118], [-11.952, 13.12, 21.141], [-14.602, 13.471, 21.128], [-5.188, 14.534, 21.124], [-7.843, 14.888, 21.099], [-10.508, 15.239, 21.108], [-13.163, 15.594, 21.124], [-15.817, 15.947, 21.126], [-5.43, 9.935, 21.128], [-6.393, 17.011, 21.134], [-9.055, 17.364, 21.101], [-11.722, 17.726, 21.1], [-14.368, 18.07, 21.122], [-3.99, 12.058, 21.082], [-12.918, 20.192, 21.129], [-2.527, 14.182, 21.116], [-6.84, 9.365, 23.33], [-5.385, 11.483, 23.32], [-8.044, 11.838, 23.334], [-10.7, 12.19, 23.34], [-13.361, 12.544, 23.33], [-3.938, 13.597, 23.31], [-6.592, 13.955, 23.33], [-9.246, 14.313, 23.305], [-11.907, 14.663, 23.331], [-14.563, 15.017, 23.332], [-17.222, 15.37, 23.34], [-5.15, 16.079, 23.336], [-7.804, 16.432, 23.328], [-10.461, 16.791, 23.295], [-13.116, 17.139, 23.331], [-15.77, 17.487, 23.314], [-11.669, 19.261, 23.336], [-14.328, 19.617, 23.324], [-5.587, 8.424, 25.516], [-4.138, 10.546, 25.516], [-6.794, 10.899, 25.516], [-9.451, 11.253, 25.516], [-12.107, 11.606, 25.516], [-2.689, 12.667, 25.516], [-5.346, 13.021, 25.516], [-8.002, 13.374, 25.516], [-10.658, 13.728, 25.516], [-13.315, 14.081, 25.516], [-15.971, 14.435, 25.516], [-3.897, 15.142, 25.516], [-6.553, 15.496, 25.516], [-9.21, 15.849, 25.516], [-11.866, 16.203, 25.516], [-14.522, 16.556, 25.516], [-10.417, 18.324, 25.516], [-13.073, 18.678, 25.516], [-8.163, 10.31, 27.73], [-6.714, 12.431, 27.73], [-9.37, 12.785, 27.73], [-12.027, 13.138, 27.73], [-14.683, 13.492, 27.73], [-5.265, 14.553, 27.73], [-7.922, 14.906, 27.73], [-10.578, 15.26, 27.73], [-13.234, 15.614, 27.73], [-15.891, 15.967, 27.73], [-5.507, 9.956, 27.73], [-6.473, 17.028, 27.73], [-9.129, 17.381, 27.73], [-11.785, 17.735, 27.73], [-14.442, 18.088, 27.73], [-4.058, 12.078, 27.73], [-12.993, 20.21, 27.73], [-2.609, 14.199, 27.73]]}, "structure_relaxed_by_DFT": {"cell_angstrom": [[4.347, 6.364, 0.0], [-13.041, 6.364, 0.0], [0.0, 0.0, 33.23]], "elements": ["F", "F", "F", "F", "F", "F", "F", "F", "Y", "Y", "Y", "Y", "Y", "Y", "Y", "Y", "F", "F", "F", "F", "F", "F", "F", "F", "F", "F", "F", "F", "F", "F", "F", "F", "F", "F", "F", "F", "F", "F", "F", "F", "Y", "Y", "Y", "Y", "Y", "Y", "Y", "Y", "F", "F", "F", "F", "F", "F", "F", "F", "F", "F", "F", "F", "F", "F", "F", "F", "F", "F", "F", "F", "F", "F", "F", "F", "Y", "Y", "Y", "Y", "Y", "Y", "Y", "Y", "F", "F", "F", "F", "F", "F", "F", "F", "F", "F", "F", "F", "F", "F", "F", "F", "F", "F", "F", "F", "F", "F", "F", "F", "Y", "Y", "Y", "Y", "Y", "Y", "Y", "Y", "F", "F", "F", "F", "F", "F", "F", "F", "F", "F", "F", "F", "F", "F", "F", "F", "Ir", "Ir", "Ir", "Ir", "Ir", "Ir", "Ir", "Ir", "Ir", "Ir", "Ir", "Ir", "Ir", "Ir", "Ir", "Ir", "Ir", "Ir", "Ir", "Ir", "Ir", "Ir", "Ir", "Ir", "Ir", "Ir", "Ir", "Ir", "Ir", "Ir", "Ir", "Ir", "Ir", "Ir", "Ir", "Ir", "Ir", "Ir", "Ir", "Ir", "Ir", "Ir", "Ir", "Ir", "Ir", "Ir", "Ir", "Ir", "Ir", "Ir", "Ir", "Ir", "Ir", "Ir", "Ir", "Ir", "Ir", "Ir", "Ir", "Ir", "Ir", "Ir", "Ir", "Ir", "Ir", "Ir", "Ir", "Ir", "Ir", "Ir", "Ir", "Ir"], "positions_angstrom": [[-4.954, 7.376, 5.5], [-0.607, 7.376, 5.5], [-9.301, 7.376, 5.5], [-0.607, 1.011, 5.5], [-5.917, 10.558, 5.5], [-5.917, 4.194, 5.5], [2.777, 4.194, 5.5], [-1.57, 4.194, 5.5], [-9.043, 5.563, 6.757], [-4.697, 5.563, 6.757], [-9.043, 11.927, 6.757], [-0.35, 5.563, 6.757], [-6.174, 8.745, 6.757], [-1.827, 8.745, 6.757], [-10.521, 8.745, 6.757], [-1.827, 2.38, 6.757], [-8.242, 9.683, 6.714], [-3.895, 9.683, 6.714], [0.452, 3.318, 6.714], [-3.895, 3.318, 6.714], [-6.976, 6.5, 6.714], [-2.629, 6.5, 6.714], [-11.323, 6.5, 6.714], [1.718, 6.5, 6.714], [-5.964, 10.6, 8.074], [-5.964, 4.236, 8.074], [2.73, 4.236, 8.074], [-1.617, 4.236, 8.074], [-4.906, 7.418, 8.074], [-0.559, 7.418, 8.074], [-9.253, 7.418, 8.074], [-0.559, 1.054, 8.074], [-7.05, 8.503, 8.891], [-2.703, 8.503, 8.891], [-11.397, 8.503, 8.891], [-2.703, 2.139, 8.891], [-8.167, 11.685, 8.892], [-8.167, 5.321, 8.892], [0.527, 5.321, 8.892], [-3.82, 5.321, 8.892], [-8.412, 7.196, 10.19], [-4.065, 7.196, 10.19], [0.281, 0.831, 10.19], [0.281, 7.196, 10.19], [-6.803, 10.378, 10.19], [-6.803, 4.013, 10.19], [1.89, 4.013, 10.19], [-2.456, 4.013, 10.19], [-4.725, 9.407, 10.198], [-4.725, 3.042, 10.198], [-9.072, 9.407, 10.198], [-0.378, 3.042, 10.198], [-10.491, 6.225, 10.198], [-6.144, 6.225, 10.198], [2.55, 6.225, 10.198], [-1.797, 6.225, 10.198], [-8.18, 11.672, 11.468], [-8.18, 5.308, 11.468], [0.514, 5.308, 11.468], [-3.833, 5.308, 11.468], [-7.034, 8.49, 11.468], [-2.687, 8.49, 11.468], [-11.381, 8.49, 11.468], [-2.687, 2.126, 11.468], [-4.857, 7.42, 12.343], [-0.509, 7.422, 12.338], [-9.203, 7.418, 12.342], [-0.507, 1.054, 12.34], [-6.012, 10.601, 12.343], [-6.012, 4.241, 12.341], [2.68, 4.234, 12.342], [-1.663, 4.238, 12.336], [-8.972, 5.528, 13.616], [-4.625, 5.533, 13.616], [-8.976, 11.889, 13.612], [-0.28, 5.533, 13.609], [-6.242, 8.712, 13.616], [-1.893, 8.716, 13.614], [-10.591, 8.707, 13.616], [-1.893, 2.348, 13.608], [-8.318, 9.679, 13.607], [-3.97, 9.685, 13.606], [0.374, 3.316, 13.611], [-3.97, 3.323, 13.604], [-6.898, 6.501, 13.612], [-2.551, 6.506, 13.607], [-11.245, 6.497, 13.607], [1.798, 6.499, 13.602], [-5.982, 10.582, 14.922], [-5.987, 4.226, 14.919], [2.704, 4.211, 14.922], [-1.646, 4.229, 14.905], [-4.881, 7.407, 14.925], [-0.531, 7.41, 14.912], [-9.228, 7.398, 14.918], [-0.535, 1.032, 14.915], [-7.086, 8.49, 15.736], [-2.733, 8.502, 15.733], [-11.422, 8.473, 15.741], [-2.73, 2.128, 15.719], [-8.135, 11.662, 15.725], [-8.136, 5.31, 15.747], [0.557, 5.311, 15.72], [-3.79, 5.312, 15.736], [-8.378, 7.167, 17.054], [-4.009, 7.171, 17.058], [0.31, 0.788, 17.046], [0.33, 7.172, 17.041], [-6.846, 10.341, 17.054], [-6.836, 3.994, 17.055], [1.828, 3.974, 17.05], [-2.485, 3.989, 17.036], [-4.782, 9.409, 17.109], [-4.772, 3.043, 17.098], [-9.15, 9.381, 17.115], [-0.432, 3.041, 17.058], [-10.436, 6.214, 17.107], [-6.066, 6.209, 17.109], [2.594, 6.208, 17.093], [-1.738, 6.243, 17.074], [-8.14, 11.676, 18.264], [-8.121, 5.353, 18.315], [0.53, 5.321, 18.261], [-3.731, 5.326, 18.294], [-7.082, 8.489, 18.285], [-2.731, 8.532, 18.281], [-11.496, 8.506, 18.305], [-2.707, 2.149, 18.261], [-8.088, 10.294, 21.104], [-6.633, 12.414, 21.101], [-9.297, 12.769, 21.096], [-11.943, 13.113, 21.108], [-14.601, 13.472, 21.101], [-5.186, 14.538, 21.094], [-7.839, 14.889, 21.078], [-10.503, 15.241, 21.082], [-13.16, 15.596, 21.102], [-15.813, 15.944, 21.096], [-5.424, 9.936, 21.1], [-6.384, 17.009, 21.104], [-9.048, 17.365, 21.088], [-11.711, 17.718, 21.08], [-14.361, 18.074, 21.095], [-3.981, 12.056, 21.07], [-12.914, 20.191, 21.103], [-2.526, 14.184, 21.086], [-6.842, 9.358, 23.295], [-5.388, 11.476, 23.288], [-8.046, 11.831, 23.298], [-10.703, 12.185, 23.302], [-13.36, 12.537, 23.296], [-3.939, 13.594, 23.278], [-6.598, 13.952, 23.296], [-9.251, 14.307, 23.276], [-11.911, 14.659, 23.296], [-14.566, 15.011, 23.299], [-17.223, 15.366, 23.3], [-5.147, 16.071, 23.298], [-7.805, 16.427, 23.292], [-10.464, 16.782, 23.273], [-13.117, 17.132, 23.294], [-15.774, 17.485, 23.286], [-11.67, 19.254, 23.297], [-14.329, 19.611, 23.289], [-5.589, 8.427, 25.489], [-4.14, 10.548, 25.489], [-6.797, 10.902, 25.489], [-9.453, 11.255, 25.489], [-12.11, 11.609, 25.489], [-2.691, 12.67, 25.489], [-5.348, 13.023, 25.489], [-8.004, 13.377, 25.489], [-10.66, 13.73, 25.489], [-13.317, 14.084, 25.489], [-15.973, 14.438, 25.489], [-3.899, 15.145, 25.489], [-6.555, 15.498, 25.489], [-9.212, 15.852, 25.489], [-11.868, 16.205, 25.489], [-14.524, 16.559, 25.489], [-10.419, 18.327, 25.489], [-13.075, 18.68, 25.489], [-8.165, 10.312, 27.703], [-6.716, 12.434, 27.703], [-9.373, 12.788, 27.703], [-12.029, 13.141, 27.703], [-14.685, 13.495, 27.703], [-5.267, 14.555, 27.703], [-7.924, 14.909, 27.703], [-10.58, 15.262, 27.703], [-13.236, 15.616, 27.703], [-15.893, 15.97, 27.703], [-5.509, 9.959, 27.703], [-6.475, 17.03, 27.703], [-9.131, 17.384, 27.703], [-11.788, 17.738, 27.703], [-14.444, 18.091, 27.703], [-4.06, 12.08, 27.703], [-12.995, 20.213, 27.703], [-2.611, 14.202, 27.703]]}, "run_times": ["search of a film's placings with PET-MAD (200 atoms): 101 s on 16 vCPUs (AMD EPYC).", "r²SCAN+rVV10 relaxation of a slab, 5 runs (72 to 200 atoms): 29 to 1,121 s each on 16 vCPUs (AMD EPYC, Intel Xeon).", "r²SCAN+rVV10 levels of a slab (200 atoms): 169 s on 16 vCPUs (AMD EPYC)."]}